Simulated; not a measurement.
{"formula": "La2MgFe2", "space_group": "Cmmm", "property": "magnetocrystalline anisotropy and orbital moments", "method": {"name": "r²SCAN with spin–orbit coupling, in the projected form, by second variation, summed by tetrahedra", "program": "dft", "known_error": "On 20 ferromagnetic metals in our tests, given their measured structures and orders, it had the measured easy direction for 16 and the anisotropy constant within a factor of two for 10, but another order can reverse its sign. r²SCAN has no unique form for spins that can tilt. On 60 random magnets with small cells, in the DFT code but with smearing, older PAW data and coarser k-meshes, the spin–orbit part in its multicollinear form, which we trust less, differed from the projected form's by a median of 21%, and had the other sign for 6. In the projected form, second variation came within 10% of self-consistent runs for 56 of the 58 of those that had both."}, "notes": ["These values belong to the calculated collinear order, which may well not be the real one, and another order would have others.", "The anisotropy field is 2K/M, the magnetic hardness is √(K/μ₀M²), and the bound on the energy product is for a coercivity as large as that field.", "The anisotropy is for 0 K, and includes the dipolar energy. We haven't tested the orbital moments against measurements.", "The remaining notes are on the crystal's structure and ground state.", "r²SCAN puts the magnetic metals Cr, Fe and Co too low in energy beside many of their compounds, so one that has been made can seem unstable, most of all where that element is among its competing phases.", "r²SCAN can give a metal moments that are too large, or that the real one lacks, and can choose the wrong order."], "values": {"anisotropy_constant_MJ_per_m3": 0.49, "anisotropy_energy_meV_per_magnetic_atom": 0.19, "easy_axis": "b", "hard_axis": "a", "direction_is_clear_of_the_k_point_error": true, "anisotropy_field_T": 3.2, "magnetic_hardness_parameter": 2.06, "bound_on_the_energy_product_kJ_per_m3": 29, "spin_magnetisation_T": 0.38, "orbital_moments_μB": {"spins along b": {"La": -0.027, "Mg": 0.004, "Fe": 0.046}, "spins along c": {"La": -0.016, "Mg": 0.001, "Fe": 0.047}}}, "structure": {"cell": {"a": 4.322, "b": 14.866, "c": 3.93}, "sites": [["La", "4i", 0, 0.1372, 0], ["Mg", "2c", 0.5, 0, 0.5], ["Fe", "4j", 0, 0.292, 0.5]], "relaxed_in": "r²SCAN", "starting_structure": "a guess, made by putting other elements into a known structure and scaling its cell"}, "ground_state": {"method": "r²SCAN", "program": "dft", "energy_above_hull_meV_per_atom": 194, "magnetic_order": "ferromagnetic"}, "notes_on_the_results": {"notes": ["Spin–orbit coupling is added to the collinear state by second variation. In r²SCAN the spin moments within atomic spheres are La −0.26, Fe 2.77 μB.", "The easiest direction is b. Spins along c cost 0.194 meV per magnetic atom more, and along a, the hardest, 0.453. The barrier between the first two is K = 0.49 MJ/m³, to within about 0.10 from the k-points and how they are summed.", "In meV per magnetic atom, the energy along c less that along b is made of +0.112 from spin–orbit coupling in second variation with smearing, +0.081 from removing the smearing and +0.000 from the dipolar fields between the atoms (without a sample's shape). Half the change in each element's spin–orbit energy is La +0.270, Mg +0.003, Fe −0.174. That splits what two elements cause together equally between them, and would add up to the first part if second order were exact. The shares leave out what removing the smearing adds, so they are at best a rough guide to which element causes the anisotropy.", "Orbital moments are means over a site's atoms, projected on orthogonalised (Löwdin) atomic orbitals, in second variation, and positive where parallel to the atom's spin.", "The dipolar part is summed over the spin density of the run without spin–orbit coupling. It leaves out each atom's field on itself, taking an atom to be all the points that lie nearest to it. With touching spheres as the atoms, it would be +0.002 meV per magnetic atom, in place of +0.000.", "In its projected form, r²SCAN sees the spin density only along the direction that is being tested, so a tilt of the spins away from that direction has no exchange field.", "The finest k-mesh has 8,748 points. The directions' energies are summed on it by tetrahedra, which have no smearing but converge more slowly with the k-mesh. The density, the spin and orbital moments and the elements' shares have a Gaussian smearing of 0.1 eV. The PAW data and the cutoff, of 561 eV, are the defaults of the DFT code."]}, "run_times": {"this_property": ["r²SCAN single point (5 atoms, 324 k-points, spin-polarised): 31 s on 4 vCPUs (Intel Xeon).", "NumPy and SciPy, dipolar sum over the spin density: 4 s on 4 vCPUs (Intel Xeon).", "r²SCAN single point with force-theorem magnetic anisotropy, continued from the converged state, 2 runs (5 atoms, 324 k-points, spin-polarised): 3.1 min (2,592-point k-mesh for the non-self-consistent bands) and 6.7 min (8,748-point k-mesh for the non-self-consistent bands) on 4 vCPUs (Intel Xeon).", "Together these used 42 vCPU-minutes."]}}